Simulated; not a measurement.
{"formula": "Cr(O2)F4", "space_group": "P-1", "property": "effective masses", "method": {"name": "r²SCAN+rVV10 without spin–orbit coupling or phonons, as the bare bands' conductivity masses, averaged over each edge's carriers at 300 K", "program": "The DFT code and BoltzTraP2 26.3.1", "known_error": "We have no test on magnets or on bands as narrow as its electrons' and holes', whose masses depend strongly on the functional, and whose real carriers often hop as small polarons."}, "notes": ["A carrier's mass is the harmonic mean over directions.", "The distance to the next band is the least at one k-point, among the states within 0.1 eV of the edge.", "The moments are held in their order, which a real crystal may have lost at 300 K. Another order, even of nearly the same energy, can halve or double a heavy mass.", "Values are capped at 50 mₑ. A heavier mass is only rough, and the interpolation's noise can make it far too light.", "The remaining notes are on the crystal's structure and ground state.", "Without a U, the gap in r²SCAN+rVV10 of a compound with moments on an open d shell can be several times too narrow.", "r²SCAN+rVV10 can choose the wrong magnetic order, or give one to a crystal that really has none."], "caution": "Some of these results are doubtful; see the notes after them.", "values": {"electron_mass_mₑ": 11, "electron_masses_by_direction_mₑ": {"at 20° from the normal to the ab plane": 4.1, "at 19° from [110]": 29, "at 20° from [1−10]": "over 50"}, "electron_density_of_states_mass_mₑ": 12, "effective_density_of_conduction_states_at_300_K_per_cm3": 1.1e+21, "distance_to_the_next_conduction_band_of_its_spin_eV": 1.72, "hole_mass_mₑ": 11, "hole_masses_by_direction_mₑ": {"at 4° from [111]": 4.0, "at 24° from [110]": "over 50", "at 24° from a": "over 50"}, "hole_density_of_states_mass_mₑ": 20, "effective_density_of_valence_states_at_300_K_per_cm3": 2.2e+21, "distance_to_the_next_valence_band_of_its_spin_eV": 0.01}, "structure": {"cell": {"a": 2.933, "b": 4.375, "c": 7.391, "alpha": 105.82, "beta": 92.81, "gamma": 91.88}, "sites": [["Cr", "1a", 0, 0, 0], ["O", "2i", 0.5069, 0.6381, 0.5035], ["F", "2i", -0.0191, 0.1361, 0.7988], ["F", "2i", 0.4838, 0.7272, 0.8997]], "relaxed_in": "r²SCAN+rVV10", "starting_structure": "a calculated one from the Alexandria database"}, "ground_state": {"method": "r²SCAN+rVV10", "program": "dft", "energy_above_hull_meV_per_atom": 63, "magnetic_order": "antiferromagnetic"}, "notes_on_the_results": {"notes": ["Electrons: 4.10 mₑ at 20° from the normal to the ab plane, 29.1 at 19° from [110] and 330 at 20° from [1−10], with a harmonic mean of 10.7. Their density-of-states mass, with all bands and valleys, is 12.2 mₑ. At the edge's own wavevector, the next band of its spin lies 1.84 eV higher. Among the states within 0.1 eV of the edge, that vertical distance falls to about 1.72 eV.", "Holes: 3.96 mₑ at 4° from [111], 72 at 24° from [110] and 240 at 24° from a, with a harmonic mean of 11.1. Their density-of-states mass, with all bands and valleys, is 19.9 mₑ. At the edge's own wavevector, the next band of its spin lies 0.22 eV lower. Among the states within 0.1 eV of the edge, that vertical distance falls to about 0.01 eV.", "The gap of these bands, 0.16 eV, is well under HSE06's, 0.78, but HSE06 can overstate the gaps of such compounds, so either may be the nearer.", "The real crystal may be a metal, without these band edges.", "The magnetic cell is twice as large as the crystal's primitive cell. That folds the bands, so the next band can be the same one, brought from another wavevector.", "The remaining notes are on the crystal's structure and ground state.", "The crystal's relaxation moved far from the starting structure.", "Another structure of this formula, one from Alexandria in space group P-1 too but with its atoms arranged differently, lies 5 meV per atom below the crystal."]}, "run_times": {"this_property": ["r²SCAN+rVV10 single point with band energies, 4 runs (14 atoms, 640 k-points, spin-polarised): from 50 s (bands at 303 k-points) to 52 s (bands at 162 k-points) on 16 vCPUs (AMD EPYC), summing to 3.4 min.", "BoltzTraP2, band interpolation and Boltzmann transport (14 atoms, 8 bands, 433 irreducible k-points): 7 s on 4 vCPUs (AMD EPYC).", "Together these used 55 vCPU-minutes."]}}